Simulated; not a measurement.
{"material": "amorphous SiO₂/largely crystalline HfO₂ with an oxide layer of 50% Lu and 50% Pa", "family": "dipole layers between amorphous silica and largely crystalline hafnia", "design": {"dopant": "Lu", "codopant": "Pa", "share": 50}, "added_cations_1e14_per_cm2": {"Lu": 3.63, "Pa": 3.63}, "method": "Learned potentials made this structure. NEP89 quenched the two films, and PET-MAD relaxed them, and then, with every mass set to 25 u, melted the middle of the stack at 5000 K, held it at 3200 K for 4.5 ps, cooled it to 1400 K in 9 ps and then to 100 K, and relaxed it. r²SCAN at 500 eV (PAW, Γ point, dipole correction) then relaxed it for up to 12 steps, towards 0.12 eV/Å. Atoms tagged 0 stayed where the potentials put them, and those tagged 2 moved as one body. The undoped stacks' and crystalline oxides' values were calculated beforehand in the DFT code, with the same PAW files. A threshold shift is the vacuum step of a blank, which is the same stack with a layer of HfO₂, less this stack's.", "check_against_measurements": "This method missed its check: for six elements, differences between mean shifts were 0.32 V off, where 0.25 was allowed and predicting no change gives 0.44. That supports a large change's direction, and not its size. The other quantities are unchecked. No measured shift was compared for Lu. No measured shift was compared for Pa.", "limits": "There is no silicon channel, gate metal or fixed charge, and the layer was put at the interface by hand. The potentials have no explicit long-range electrostatics. PET-MAD's energies favour large dipoles more than r²SCAN's do, so it probably exaggerates differences between layers. The slab's free faces can set its gap. The melt's height is fixed by an assumed volume for each oxide, which the added thickness mostly repeats.", "note": "This is one small glass. Its step scatters from glass to glass by 0.6 to 1.2 V, depending on the layer, so only the mean of many is a prediction. A state's shares are as the DFT code divides it among the atoms, and another division would give other shares.", "zero_of_the_shifts": "The blank only adds HfO₂ to HfO₂, which should shift nothing, yet its vacuum step lies 0.26 ± 0.05 V from that of the stack with no layer, for an unknown cause. So the zero of these shifts is unsure by about that much, and those from the blank were mostly more negative than the measured ones.", "threshold_shift_of_all_cells_V": {"mean": 0.011, "standard_error": 0.061, "cells": 128, "mean_from_the_stack_with_no_layer": 0.276}, "r2SCAN": {"vacuum_step_hafnia_less_silica_eV": -1.606, "slab_gap_eV": 3.047, "highest_filled_state_shares": {"O": 0.91, "Si": 0.0, "Hf": 0.02, "Pa": 0.03, "Lu": 0.04}, "lowest_empty_state_shares": {"O": 0.1, "Si": 0.0, "Hf": 0.0, "Pa": 0.89, "Lu": 0.0}, "threshold_shift_V": -0.069, "largest_force_left_eV_per_angstrom": 0.328, "dopants": {"Lu": {"effective_coordination_number": 5.3, "oxygen_bond_angstrom": 2.22, "share_of_its_oxygens_on_Si": 0.14, "share_of_its_oxygens_on_Hf": 0.71}, "Pa": {"effective_coordination_number": 5.33, "oxygen_bond_angstrom": 2.186, "share_of_its_oxygens_on_Si": 0.18, "share_of_its_oxygens_on_Hf": 0.64}}, "Si_O_Si_bridges": 45, "oxygens_on_one_Si": 6, "O_O_bonds": 0}, "structure_from_the_learned_potentials": {"cell_angstrom": [10.5, 10.5, 30.0], "elements": "O O O Si O O O Si Si Si O O O O Si O O O O O O O O O O Si Si O O O Si Si O Si O O Si O O O Si Si Si O Si O O Si O O O O O O O O Si O Si O O Si Si O Si O Si Si O Si O O O Hf O O Hf O O Hf O O O Hf O O Hf Hf Hf O O Hf Hf O O O Hf Hf O O O O O O O Hf O Hf Hf Hf O O O O O O O Hf O O Hf O O Hf O Hf O O O Hf Hf O Hf O O O O O O O O Hf Hf O Pa O Lu O O Pa O Pa O O O O O O O O O O Pa Lu O Lu Lu O", "tags": "100111011010110110000010100110101110001000001010011100100010110000110111221221111112122221112211212222122111121212221111221121111111212112222121111111111111111111111111", "positions_angstrom": [[8.359, 10.263, 12.242], [8.244, 7.063, 5.396], [1.873, 1.411, 7.215], [3.516, 4.068, 13.266], [1.339, 1.817, 15.277], [2.194, 6.301, 10.472], [1.326, 9.439, 7.484], [6.943, 6.352, 11.037], [10.003, 2.699, 9.856], [7.905, 9.722, 8.691], [1.796, 2.193, 18.139], [9.821, 8.393, 6.674], [7.945, 7.597, 11.534], [2.344, 3.021, 12.837], [4.308, 3.884, 6.604], [3.556, 8.869, 11.879], [5.838, 3.322, 10.305], [9.495, 9.501, 9.021], [7.973, 9.884, 5.48], [5.726, 4.216, 5.881], [7.394, 2.097, 5.748], [3.8, 10.243, 7.709], [9.603, 1.617, 13.452], [7.485, 3.846, 7.797], [7.352, 5.938, 9.517], [7.238, 3.66, 6.184], [0.405, 1.994, 6.964], [0.945, 2.617, 10.569], [7.228, 2.328, 12.415], [1.698, 5.361, 7.951], [4.862, 8.089, 12.412], [2.68, 9.256, 8.332], [3.28, 3.699, 10.634], [2.502, 10.025, 11.412], [9.046, 1.751, 10.727], [7.784, 0.582, 7.81], [1.443, 4.853, 6.42], [3.001, 4.612, 5.91], [5.005, 3.776, 12.728], [8.394, 4.509, 5.406], [8.338, 4.94, 8.655], [3.43, 1.327, 7.604], [1.965, 6.646, 8.89], [0.536, 7.417, 8.947], [7.396, 9.182, 11.575], [4.382, 4.26, 8.208], [9.336, 4.177, 9.689], [0.031, 8.687, 8.076], [7.431, 8.528, 7.652], [2.25, 9.659, 9.844], [6.052, 9.192, 12.447], [4.64, 7.572, 13.934], [0.649, 3.451, 6.327], [0.347, 5.81, 5.617], [7.058, 9.64, 10.045], [4.195, 2.248, 6.517], [9.213, 5.822, 5.932], [9.158, 5.789, 7.559], [6.338, 3.564, 11.859], [9.852, 1.128, 6.084], [0.218, 5.347, 12.181], [2.361, 2.511, 11.306], [8.248, 0.815, 6.256], [3.086, 7.684, 8.271], [8.273, 8.459, 6.237], [10.147, 2.132, 8.359], [1.607, 6.14, 11.995], [4.405, 3.33, 9.538], [3.798, 1.894, 9.076], [8.584, 1.386, 12.24], [3.08, 1.06, 11.383], [5.436, 6.934, 11.343], [9.121, 1.044, 22.329], [5.197, 9.881, 23.029], [7.294, 3.122, 15.842], [3.923, 2.738, 24.227], [5.396, 6.201, 22.717], [3.235, 9.88, 19.355], [9.498, 7.833, 21.881], [2.106, 4.102, 20.447], [5.795, 6.149, 16.395], [7.088, 6.959, 21.654], [0.439, 6.774, 15.483], [2.817, 7.764, 23.973], [3.299, 2.317, 20.223], [1.029, 4.414, 22.534], [5.29, 2.668, 22.687], [7.751, 1.001, 23.865], [0.359, 6.41, 22.517], [5.812, 9.634, 20.924], [0.272, 3.861, 16.627], [7.235, 0.726, 20.408], [2.577, 4.417, 23.836], [3.378, 9.719, 24.422], [8.88, 3.861, 21.999], [2.598, 5.605, 16.464], [10.458, 2.612, 22.794], [2.384, 8.016, 20.162], [5.996, 8.15, 23.518], [6.845, 5.989, 24.214], [3.783, 4.321, 22.191], [6.311, 4.387, 22.31], [8.906, 5.85, 19.922], [8.711, 9.522, 23.827], [1.122, 8.359, 23.064], [8.277, 7.741, 20.008], [6.161, 2.65, 20.592], [5.187, 9.151, 19.058], [7.868, 4.08, 20.104], [7.972, 7.623, 23.388], [9.646, 8.105, 18.372], [9.119, 2.671, 24.346], [7.582, 9.715, 16.986], [1.446, 2.747, 24.399], [1.547, 6.173, 24.278], [1.101, 0.755, 22.858], [1.787, 7.244, 18.441], [7.2, 4.777, 16.914], [7.874, 7.658, 14.421], [3.657, 3.876, 14.842], [10.208, 9.851, 22.265], [3.85, 7.791, 22.315], [1.113, 9.594, 20.75], [4.815, 2.911, 19.046], [6.134, 0.058, 24.604], [10.165, 2.557, 18.418], [8.603, 2.169, 19.8], [0.789, 2.427, 20.744], [6.037, 0.72, 18.735], [1.052, 0.028, 14.367], [9.523, 9.918, 17.304], [8.628, 9.771, 20.532], [7.883, 4.315, 23.712], [0.16, 0.484, 18.691], [6.414, 0.94, 22.3], [1.722, 6.258, 20.991], [4.63, 8.458, 17.119], [6.644, 2.754, 24.195], [9.275, 6.047, 23.724], [3.8, 0.942, 22.351], [4.002, 6.029, 24.236], [1.862, 0.79, 19.794], [2.676, 1.138, 23.997], [4.219, 7.434, 19.672], [0.024, 6.119, 17.631], [6.226, 4.479, 18.736], [9.468, 2.808, 15.19], [4.581, 2.432, 17.132], [9.054, 4.724, 14.307], [6.202, 8.343, 15.639], [5.847, 10.281, 15.195], [9.582, 6.529, 13.78], [6.741, 7.898, 18.843], [1.255, 7.43, 12.949], [2.885, 5.549, 12.922], [7.168, 4.991, 11.915], [3.502, 4.501, 18.95], [9.086, 1.5, 16.953], [1.233, 10.153, 12.383], [0.675, 4.465, 19.107], [8.678, 4.009, 18.208], [8.664, 6.108, 16.684], [2.479, 3.301, 16.465], [6.581, 1.187, 16.593], [2.38, 9.321, 14.988], [4.099, 6.33, 17.807], [2.507, 7.281, 14.759], [10.151, 9.702, 15.489]]}, "structure_after_r2SCAN": {"cell_angstrom": [10.5, 10.5, 30.0], "elements": "O O O Si O O O Si Si Si O O O O Si O O O O O O O O O O Si Si O O O Si Si O Si O O Si O O O Si Si Si O Si O O Si O O O O O O O O Si O Si O O Si Si O Si O Si Si O Si O O O Hf O O Hf O O Hf O O O Hf O O Hf Hf Hf O O Hf Hf O O O Hf Hf O O O O O O O Hf O Hf Hf Hf O O O O O O O Hf O O Hf O O Hf O Hf O O O Hf Hf O Hf O O O O O O O O Hf Hf O Pa O Lu O O Pa O Pa O O O O O O O O O O Pa Lu O Lu Lu O", "tags": "100111011010110110000010100110101110001000001010011100100010110000110111221221111112122221112211212222122111121212221111221121111111212112222121111111111111111111111111", "positions_angstrom": [[8.448, 10.269, 12.212], [8.244, 7.063, 5.396], [1.873, 1.411, 7.215], [3.598, 4.092, 13.179], [1.39, 2.05, 15.204], [2.145, 6.327, 10.495], [1.326, 9.439, 7.484], [6.989, 6.37, 11.013], [10.037, 2.728, 9.837], [7.905, 9.722, 8.691], [1.856, 2.476, 18.087], [9.821, 8.393, 6.674], [8.01, 7.609, 11.46], [2.376, 3.08, 12.789], [4.308, 3.884, 6.604], [3.649, 8.956, 11.786], [5.902, 3.271, 10.247], [9.495, 9.501, 9.021], [7.973, 9.884, 5.48], [5.726, 4.216, 5.881], [7.394, 2.097, 5.748], [3.8, 10.243, 7.709], [9.705, 1.67, 13.38], [7.485, 3.846, 7.797], [7.349, 5.947, 9.486], [7.238, 3.66, 6.184], [0.405, 1.994, 6.964], [0.988, 2.707, 10.529], [7.307, 2.327, 12.369], [1.698, 5.361, 7.951], [4.914, 8.151, 12.353], [2.68, 9.256, 8.332], [3.345, 3.741, 10.606], [2.546, 10.086, 11.379], [9.119, 1.737, 10.692], [7.784, 0.582, 7.81], [1.443, 4.853, 6.42], [3.001, 4.612, 5.91], [5.072, 3.711, 12.664], [8.394, 4.509, 5.406], [8.338, 4.94, 8.655], [3.43, 1.327, 7.604], [1.965, 6.646, 8.89], [0.536, 7.417, 8.947], [7.474, 9.185, 11.556], [4.382, 4.26, 8.208], [9.341, 4.194, 9.695], [0.031, 8.687, 8.076], [7.431, 8.528, 7.652], [2.238, 9.698, 9.831], [6.146, 9.207, 12.456], [4.686, 7.687, 13.886], [0.649, 3.451, 6.327], [0.347, 5.81, 5.617], [7.067, 9.672, 10.05], [4.195, 2.248, 6.517], [9.213, 5.822, 5.932], [9.158, 5.789, 7.559], [6.403, 3.546, 11.794], [9.852, 1.128, 6.084], [0.28, 5.464, 12.418], [2.4, 2.565, 11.261], [8.248, 0.815, 6.256], [3.086, 7.684, 8.271], [8.273, 8.459, 6.237], [10.147, 2.132, 8.359], [1.691, 6.213, 12.078], [4.451, 3.315, 9.518], [3.798, 1.894, 9.076], [8.659, 1.389, 12.197], [3.119, 1.118, 11.348], [5.489, 6.976, 11.319], [8.977, 1.295, 22.109], [5.053, 10.131, 22.81], [7.351, 3.184, 15.643], [3.78, 2.989, 24.008], [5.252, 6.452, 22.497], [3.232, 10.111, 19.18], [9.348, 8.1, 21.68], [2.142, 4.321, 20.285], [6.06, 6.369, 16.057], [6.956, 7.176, 21.433], [0.65, 6.849, 15.543], [2.673, 8.014, 23.754], [3.394, 2.54, 20.088], [0.885, 4.665, 22.314], [5.146, 2.919, 22.467], [7.607, 1.252, 23.646], [0.215, 6.661, 22.297], [5.821, 9.839, 20.688], [0.381, 4.094, 16.494], [7.206, 1.015, 20.221], [2.433, 4.668, 23.617], [3.234, 9.969, 24.202], [8.746, 4.124, 21.763], [3.021, 5.791, 16.446], [10.314, 2.863, 22.574], [2.342, 8.255, 20.011], [5.852, 8.4, 23.299], [6.701, 6.239, 23.995], [3.639, 4.572, 21.972], [6.167, 4.637, 22.09], [8.91, 6.169, 19.698], [8.567, 9.773, 23.608], [0.978, 8.609, 22.844], [8.132, 8.035, 19.829], [6.236, 2.958, 20.358], [5.123, 9.383, 18.831], [7.866, 4.352, 19.79], [7.828, 7.873, 23.169], [9.522, 8.42, 18.318], [8.976, 2.922, 24.127], [7.587, 9.984, 16.79], [1.302, 2.998, 24.18], [1.403, 6.423, 24.058], [0.957, 1.006, 22.639], [1.55, 7.592, 18.342], [7.477, 5.007, 16.427], [8.068, 7.937, 14.221], [3.757, 3.916, 14.75], [10.064, 10.102, 22.046], [3.706, 8.042, 22.096], [1.086, 9.842, 20.598], [4.858, 3.134, 18.863], [5.99, 0.309, 24.385], [10.252, 2.798, 18.237], [8.604, 2.463, 19.537], [0.817, 2.659, 20.605], [6.038, 0.945, 18.555], [1.148, 0.231, 14.339], [9.532, 10.183, 17.206], [8.582, 10.054, 20.306], [7.739, 4.565, 23.493], [0.21, 0.737, 18.56], [6.27, 1.19, 22.081], [1.657, 6.51, 20.842], [4.699, 8.548, 16.879], [6.5, 3.004, 23.976], [9.131, 6.298, 23.505], [3.656, 1.192, 22.132], [3.858, 6.28, 24.016], [1.89, 1.03, 19.69], [2.532, 1.388, 23.778], [4.165, 7.669, 19.464], [-0.072, 6.4, 17.717], [6.275, 4.726, 18.331], [9.601, 2.979, 15.039], [4.557, 2.583, 16.998], [8.838, 4.992, 14.587], [6.331, 8.548, 15.447], [5.817, 10.441, 14.999], [9.759, 6.749, 13.975], [6.615, 8.002, 18.608], [1.445, 7.512, 13.055], [3.031, 5.58, 12.835], [7.188, 4.989, 11.86], [3.608, 4.748, 18.89], [9.226, 1.742, 16.78], [1.3, 10.216, 12.379], [0.684, 4.713, 18.991], [8.787, 4.363, 17.929], [8.744, 6.608, 16.533], [2.53, 3.598, 16.37], [6.455, 1.394, 16.356], [2.504, 9.59, 14.995], [4.646, 6.398, 17.758], [2.699, 7.531, 14.932], [10.277, 9.824, 15.46]]}, "run_times": ["melt and quench of 2 cells with the learned potential PET-MAD, 64 runs (168 atoms): 2,762 to 5,632 s each on 4 vCPUs (AMD EPYC, Intel Xeon).", "r²SCAN relaxation, 128 runs (168 atoms): 359 to 2,607 s each on 16 vCPUs (AMD EPYC, Intel Xeon).", "HSE06 single point, 4 runs (168 atoms): 468 to 1,078 s each on 16 vCPUs (AMD EPYC, Intel Xeon)."]}